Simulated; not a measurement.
{"formula": "C14H10N2O4S", "space_group": "P-1", "property": "Bader charges", "method": {"name": "r²SCAN+rVV10, with Bader's analysis of the density", "program": "our DFT code", "known_error": "In our tests on over 100 crystals, our DFT code's and VASP's mean charges of an element differed by 0.01 e in the median, and by about 0.3 e at most, in perchlorates, where our DFT code's match a calculation with all the electrons."}, "notes": ["Sites are numbered by element in the order of the structure's list, and are given only where an element's atoms differ by 0.05 e or more.", "A Bader charge is not an oxidation state: in a salt it's usually smaller, and in an alloy it also counts how the atoms share the space.", "Our own script averages the atoms' charges, and gives any maximum of the density on a bond between two like atoms of a non-metal or metalloid to those atoms.", "The remaining notes are on the crystal's structure and ground state.", "In a crystal of molecules, the gap in r²SCAN+rVV10 was typically 35 to 45% narrower than by G₀W₀ in our tests."], "values": {"mean_charges_e": {"C": 0.05, "H": 0.11, "O": -0.94, "N": -0.54, "S": 3.09}, "charges_of_unlike_sites_e": {"C1": -0.01, "C2": 0.0, "C3": -0.01, "C4": -0.23, "C5": -0.02, "C6": 0.01, "C7": 0.24, "C8": -0.03, "C9": 0.0, "C10": 0.05, "C11": -0.01, "C12": 0.35, "C13": 0.01, "C14": 0.3, "H1": 0.12, "H2": 0.08, "H3": 0.11, "H4": 0.11, "H5": 0.1, "H6": 0.14, "H7": 0.06, "H8": 0.07, "H9": 0.11, "H10": 0.16, "O1": -0.5, "O2": -0.51, "O3": -1.37, "O4": -1.37, "N1": 0.34, "N2": -1.42}, "mean_basin_volumes_Å3": {"C": 10.8, "H": 6.2, "O": 17.6, "N": 9.5, "S": 5.8}}, "structure": {"cell": {"a": 7.742, "b": 7.878, "c": 11.271, "alpha": 78.99, "beta": 88.65, "gamma": 68.62}, "sites": [["C", "2i", 0.0114, 0.1152, 0.3228], ["C", "2i", 0.1005, 0.2553, 0.5132], ["C", "2i", 0.0846, 0.7036, 0.5178], ["C", "2i", 0.1258, 0.775, 0.6127], ["C", "2i", 0.1955, 0.0782, 0.354], ["C", "2i", 0.1994, 0.4281, 0.1057], ["C", "2i", 0.2064, 0.6038, 0.0605], ["C", "2i", 0.2393, 0.1482, 0.4486], ["C", "2i", 0.2551, 0.2936, 0.0355], ["C", "2i", 0.2692, 0.6526, 0.9474], ["C", "2i", 0.3171, 0.3368, 0.9198], ["C", "2i", 0.3242, 0.5159, 0.8789], ["C", "2i", 0.3811, 0.2346, 0.8252], ["C", "2i", 0.425, 0.3479, 0.7322], ["H", "2i", 0.0236, 0.9428, 0.7485], ["H", "2i", 0.1356, 0.3052, 0.5888], ["H", "2i", 0.1507, 0.4006, 0.1953], ["H", "2i", 0.1946, 0.6208, 0.4682], ["H", "2i", 0.2494, 0.1574, 0.0691], ["H", "2i", 0.2749, 0.7889, 0.9175], ["H", "2i", 0.3041, 0.994, 0.3043], ["H", "2i", 0.3828, 0.1197, 0.4726], ["H", "2i", 0.3936, 0.0934, 0.8256], ["H", "2i", 0.4759, 0.3261, 0.6442], ["O", "2i", 0.0902, 0.7024, 0.2358], ["O", "2i", 0.1583, 0.8957, 0.0967], ["O", "2i", 0.3807, 0.8473, 0.7201], ["O", "2i", 0.4755, 0.6521, 0.5622], ["N", "2i", 0.1477, 0.7429, 0.1359], ["N", "2i", 0.3976, 0.5182, 0.7644], ["S", "2i", 0.3586, 0.7134, 0.6579]], "relaxed_in": "r²SCAN+rVV10", "starting_structure": "a measured one from the Crystallography Open Database"}, "ground_state": {"method": "r²SCAN+rVV10", "program": "our DFT code", "energy_above_hull_meV_per_atom": 363, "magnetic_order": "none"}, "notes_on_the_results": {"notes": ["The remaining notes are on the crystal's structure and ground state.", "Its volume ends 7% smaller than in the measured structure from which it began. The calculation leaves out thermal and zero-point expansion."]}, "run_times": {"this_property": ["Our DFT code, r²SCAN+rVV10 single point with Bader charges (62 atoms, 75 k-points): 76 s on 16 vCPUs (Intel Xeon)."]}}